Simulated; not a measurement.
{"series": "Se on S's site in different crystals", "what_changes": "the host, in order of its band gap", "about": "These values are gathered from the members' own records, and the series may have further members that aren't given here. A pair of members is compared in the methods that have both. The methods disagree on it if two put it in opposite orders, each by more than any stated margin, and it's otherwise too close to tell if one is within that margin. Signs are counted likewise. A percentage is null where the mean size is within the margin. Agreement between methods doesn't show that they're right.", "quantities": [{"quantity": "the donor level, at which it stops being positive, in eV below the conduction-band bottom", "methods_and_checks": ["Each member is one guest atom in a supercell at one k-point, corrected for the cell's size, and usually by a larger cell in r²SCAN, which in narrow gaps has four. With VASP its structures were searched for in PBEsol and relaxed in r²SCAN, with rVV10 where that is named. The hybrids HSE06 and DD-RSH-CAM, in our DFT code, start mainly from those and from each other's, and r²SCAN's levels are set against HSE06's band edges, so the three aren't independent. Spin–orbit coupling is left out. Where an element has several sites, members may be on different ones. A value that isn't settled is left out, and the members' own records have further doubts. On 104 measured levels r²SCAN was 14% of the gap off on average, which passed our mark. It missed on 3d metals on a site and in Ge. On 105 measured levels HSE06 was 13% of the gap off on average, which passed our mark. It missed on 3d metals on a site, on interstitials and in Ge. On 98 measured levels DD-RSH-CAM was 16% of the gap off on average, which passed our mark. It missed on 3d metals on a site, on interstitials, in Ge, on single acceptors, on interstitial hydrogen and on 3d metals. The tests of the method as it's run here weren't blind: the calculation, and our rules for which values count, were refined after results on those cases had been seen, though nothing was fitted to them. In earlier blind tests against measurement, all three passed our mark on hydrogen and missed it on single donors, and r²SCAN passed it on 3d metals and missed it on single acceptors. A level in the gap is never negative, so the tally of signs says nothing here."], "members": [{"member": "PbS (Fm-3m)", "note": "None was found in each method."}, {"member": "MoS2 (P6_3/mmc)", "note": "None was found in each method."}, {"member": "MoS2 (R3m)", "note": "None was found in each method."}, {"member": "WS2 (P6_3/mmc)", "note": "None was found in each method."}, {"member": "HfS2 (P-3m1)", "note": "None was found in each method."}, {"member": "CdS (F-43m)", "note": "It is (+2/0) in DD-RSH-CAM. None was found in r²SCAN and HSE06.", "DD-RSH-CAM": 2.52}, {"member": "CdS (P6_3mc)", "note": "It is (+2/0) in DD-RSH-CAM. None was found in r²SCAN+rVV10 and HSE06.", "DD-RSH-CAM": 2.65}, {"member": "ZnS (F-43m)", "note": "None was found in each method."}]}, {"quantity": "formation energy from the elements at 0 K, with the Fermi level in mid-gap, in eV", "methods_and_checks": ["The guest comes from its element at 0 K, and any atom that it replaces returns to its own, so no compound limits their chemical potentials. The Fermi level is in the middle of HSE06's gap, and each method has its own lowest charge there. The elements have r²SCAN's structures and magnetic orders in each method, but for weak moments and moves worth under 0.05 eV, and any change that r²SCAN found in a larger supercell is added in each. Unless it's noted otherwise, the r²SCAN and rev-vdW-DF2 values are VASP's, shifted by our DFT code's difference from it on single points in r²SCAN. The HSE06 value comes from the same code and supercells as its levels, with no dispersion forces. The rev-vdW-DF2 value comes from single points in VASP on r²SCAN's structures and spins, at each charge within 0.5 eV of the lowest in r²SCAN. HSE06's and rev-vdW-DF2's formation energies haven't been checked against measurements."], "members": [{"member": "PbS (Fm-3m)", "r²SCAN+rVV10": 0.05, "HSE06": 0.0, "rev-vdW-DF2": 0.13}, {"member": "MoS2 (P6_3/mmc)", "r²SCAN+rVV10": 0.37, "HSE06": 0.31, "rev-vdW-DF2": 0.39}, {"member": "MoS2 (R3m)", "r²SCAN+rVV10": 0.37, "HSE06": 0.31, "rev-vdW-DF2": 0.39}, {"member": "WS2 (P6_3/mmc)", "r²SCAN+rVV10": 0.47, "HSE06": 0.42, "rev-vdW-DF2": 0.5}, {"member": "HfS2 (P-3m1)", "r²SCAN+rVV10": 0.41, "HSE06": 0.39, "rev-vdW-DF2": 0.43}, {"member": "CdS (F-43m)", "r²SCAN": 0.12, "HSE06": 0.08, "rev-vdW-DF2": 0.2}, {"member": "CdS (P6_3mc)", "r²SCAN+rVV10": 0.15, "HSE06": 0.12, "rev-vdW-DF2": 0.22}, {"member": "ZnS (F-43m)", "r²SCAN": 0.34, "HSE06": 0.33, "rev-vdW-DF2": 0.43}], "agreement": {"margin": 0.1, "all methods": {"on_each_member's_sign": {"agree": 6, "disagree": 0, "too_close_to_tell": 2}, "on_each_pair's_order": {"agree": 15, "disagree": 0, "too_close_to_tell": 13}}, "rev-vdW-DF2 against HSE06": {"on_each_member's_sign": {"agree": 6, "disagree": 0, "too_close_to_tell": 2}, "on_each_pair's_order": {"agree": 17, "disagree": 0, "too_close_to_tell": 11}, "mean_difference": 0.0912, "mean_absolute_difference_as_percent_of_the_mean_size": 37.2, "mean_absolute_difference_in_changes_between_members_as_percent_of_their_mean_size": 17.8}, "r²SCAN+rVV10 against HSE06": {"on_each_member's_sign": {"agree": 5, "disagree": 0, "too_close_to_tell": 1}, "on_each_pair's_order": {"agree": 8, "disagree": 0, "too_close_to_tell": 7}, "mean_difference": 0.045, "mean_absolute_difference_as_percent_of_the_mean_size": 17.4, "mean_absolute_difference_in_changes_between_members_as_percent_of_their_mean_size": 10.0}, "r²SCAN against HSE06": {"on_each_member's_sign": {"agree": 1, "disagree": 0, "too_close_to_tell": 1}, "on_each_pair's_order": {"agree": 1, "disagree": 0}, "mean_difference": 0.025, "mean_absolute_difference_as_percent_of_the_mean_size": 12.2, "mean_absolute_difference_in_changes_between_members_as_percent_of_their_mean_size": 12.0}}}]}